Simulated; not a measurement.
{"material": "amorphous SiO₂/largely crystalline HfO₂ with an oxide layer of 75% Tb and 25% P", "family": "dipole layers between amorphous silica and largely crystalline hafnia", "design": {"dopant": "Tb", "codopant": "P", "share": 25}, "added_cations_1e14_per_cm2": {"P": 1.81, "Tb": 5.44}, "method": "Learned potentials made this structure. NEP89 quenched the two films, and PET-MAD relaxed them, and then, with every mass set to 25 u, melted the middle of the stack at 5000 K, held it at 3200 K for 4.5 ps, cooled it to 1400 K in 9 ps and then to 100 K, and relaxed it. r²SCAN in our DFT code at 500 eV (PAW, Γ point, dipole correction) then relaxed it for up to 12 steps, towards 0.12 eV/Å. Atoms tagged 0 stayed where the potentials put them, and those tagged 2 moved as one body. The undoped stacks' and crystalline oxides' values were calculated beforehand in our DFT code, with the same PAW files. A threshold shift is the vacuum step of a blank, which is the same stack with a layer of HfO₂, less this stack's. The learned potential is poor for open 4f shells, so it melted Y in place of Tb, and only the DFT relaxation tells the two apart. There Tb is trivalent, with its 4f electrons held in the core, so their levels are left out of the gap. In trials with P alone, no chain of bonds joined the silica to the hafnia in 3 of 16 cells. The shift of such a cell is that of two separate faces with the oxide between them, and not of a bonded gate stack.", "check_against_measurements": "This method missed its check: for six elements, differences between mean shifts were 0.32 V off, where 0.25 was allowed and predicting no change gives 0.44. That supports a large change's direction, and not its size. The other quantities are unchecked. No measured shift was compared for P. No measured shift was compared for Tb.", "limits": "There is no silicon channel, gate metal or fixed charge, and the layer was put at the interface by hand. The potentials have no explicit long-range electrostatics. PET-MAD's energies favour large dipoles more than r²SCAN's do, so it probably exaggerates differences between layers. The slab's free faces can set its gap. The melt's height is fixed by an assumed volume for each oxide, which the added thickness mostly repeats.", "note": "This is one small glass. Its step scatters from glass to glass by 0.6 to 1.2 V, depending on the layer, so only the mean of many is a prediction. A state's shares are as our DFT code divides it among the atoms, and another division would give other shares.", "caution": "Some of these results are doubtful; see the notes after them.", "zero_of_the_shifts": "The blank only adds HfO₂ to HfO₂, which should shift nothing, yet its vacuum step lies 0.26 ± 0.05 V from that of the stack with no layer, for an unknown cause. So the zero of these shifts is unsure by about that much, and those from the blank were mostly more negative than the measured ones.", "threshold_shift_of_all_cells_V": {"mean": -0.314, "standard_error": 0.079, "cells": 126, "mean_from_the_stack_with_no_layer": -0.048}, "r2SCAN": {"vacuum_step_hafnia_less_silica_eV": -0.894, "slab_gap_eV": 4.413, "highest_filled_state_shares": {"O": 0.95, "Si": 0.0, "Hf": 0.05, "P": 0.0, "Tb": 0.0}, "lowest_empty_state_shares": {"O": 0.59, "Si": 0.05, "Hf": 0.14, "P": 0.01, "Tb": 0.21}, "threshold_shift_V": -0.056, "largest_force_left_eV_per_angstrom": 0.107, "dopants": {"P": {"effective_coordination_number": 3.92, "oxygen_bond_angstrom": 1.53, "share_of_its_oxygens_on_Si": 0.5, "share_of_its_oxygens_on_Hf": 0.12}, "Tb": {"effective_coordination_number": 5.09, "oxygen_bond_angstrom": 2.266, "share_of_its_oxygens_on_Si": 0.35, "share_of_its_oxygens_on_Hf": 0.52}}, "Si_O_Si_bridges": 43, "oxygens_on_one_Si": 11, "O_O_bonds": 0}, "structure_from_the_learned_potentials": {"cell_angstrom": [10.5, 10.5, 29.0], "elements": "O O O O Si O O Si O O O Si O O Si O O Si O O O O O O O O O O Si O Si O Si O O Si O Si O O O O Si O Si O O Si O O Si Si Si O O Si O O O O O Si Si O Si Si O Si Si Si O O O O O O O O O O Hf Hf Hf Hf Hf O Hf O O Hf Hf O O O O O O O O Hf O O O Hf Hf O Hf O O Hf Hf O Hf O O Hf O O O O O O Hf O O Hf Hf Hf O O Hf Hf Hf O Hf O O O O O O O O O P O O O Tb Tb O O Tb O O Tb O O Tb O O Tb O O P O", "tags": "0100001010110000100011001011011001110111011010101010100011111110001101102121212122212111221212222211221212211112222121111221121121112222111112211111111111111111111111", "positions_angstrom": [[1.927, 1.31, 7.478], [5.009, 7.85, 9.201], [3.949, 4.829, 5.707], [0.362, 1.265, 5.357], [1.901, 1.433, 5.845], [4.692, 8.739, 5.223], [3.202, 6.197, 9.84], [2.369, 4.428, 5.837], [7.624, 4.009, 10.624], [0.579, 6.617, 7.28], [7.595, 6.443, 12.225], [6.73, 3.484, 15.17], [9.398, 4.539, 7.058], [5.057, 4.369, 7.907], [8.849, 8.543, 5.902], [2.846, 0.21, 5.33], [7.691, 0.899, 10.878], [0.757, 1.27, 8.594], [10.086, 7.746, 5.181], [2.122, 8.178, 5.702], [0.927, 10.498, 9.566], [5.077, 7.152, 11.646], [7.41, 8.107, 5.27], [7.438, 3.297, 8.283], [5.392, 2.652, 9.874], [5.612, 6.641, 6.516], [2.345, 4.076, 11.037], [10.372, 8.113, 9.619], [5.364, 5.053, 6.476], [5.954, 7.549, 14.081], [5.472, 1.344, 13.572], [6.166, 9.104, 7.341], [8.04, 3.655, 6.806], [0.955, 2.215, 12.152], [0.592, 5.249, 9.418], [8.863, 7.852, 9.065], [9.86, 1.13, 7.79], [0.336, 9.356, 10.52], [3.092, 1.582, 10.501], [0.694, 2.509, 9.647], [2.357, 2.89, 5.283], [7.869, 8.962, 9.694], [4.759, 6.592, 10.149], [6.804, 4.389, 5.995], [1.852, 2.539, 10.862], [1.598, 4.3, 7.292], [5.12, 1.083, 12.015], [5.981, 8.136, 6.033], [8.926, 1.656, 13.387], [1.528, 5.65, 5.082], [4.726, 1.308, 10.435], [9.491, 1.085, 6.202], [6.134, 3.923, 9.174], [8.904, 10.156, 5.751], [3.611, 9.394, 7.529], [0.962, 7.053, 5.763], [5.901, 2.904, 13.863], [9.599, 9.835, 11.445], [8.498, 6.369, 9.696], [1.498, 6.38, 11.751], [5.786, 5.37, 9.966], [7.97, 9.845, 11.064], [1.87, 5.506, 10.413], [8.875, 8.168, 7.476], [4.966, 9.235, 8.42], [0.256, 5.11, 7.796], [9.512, 4.859, 12.014], [6.383, 7.552, 12.531], [3.306, 9.262, 5.929], [8.281, 5.433, 11.067], [5.009, 10.498, 9.49], [8.444, 2.309, 5.982], [2.523, 6.579, 23.856], [1.564, 6.587, 18.191], [2.519, 1.33, 23.859], [8.877, 0.032, 15.419], [6.02, 9.02, 23.915], [9.422, 5.565, 20.138], [4.268, 1.37, 21.905], [2.794, 7.916, 13.338], [9.521, 5.208, 22.384], [4.271, 2.623, 23.489], [0.772, 7.872, 23.486], [2.097, 5.442, 16.443], [7.77, 7.872, 23.486], [2.814, 9.908, 16.294], [0.767, 5.152, 19.46], [3.839, 2.822, 18.55], [7.77, 1.372, 21.904], [0.771, 2.622, 23.487], [0.78, 1.224, 19.776], [2.521, 9.02, 23.918], [3.639, 8.397, 18.889], [0.772, 4.093, 22.098], [0.767, 1.371, 21.903], [2.521, 3.771, 23.916], [9.52, 6.576, 23.857], [7.768, 6.622, 21.902], [4.235, 5.581, 17.984], [2.136, 8.503, 17.521], [6.019, 6.579, 23.856], [9.521, 3.768, 23.91], [1.352, 1.359, 17.782], [2.523, 10.458, 22.39], [8.919, 9.074, 16.94], [6.02, 1.33, 23.859], [6.021, 5.208, 22.386], [7.183, 5.241, 17.979], [0.509, 4.55, 17.463], [7.573, 6.381, 19.598], [4.428, 1.372, 19.77], [7.77, 9.345, 22.099], [6.021, 10.459, 22.389], [9.521, 9.016, 23.91], [6.021, 3.77, 23.913], [7.791, 1.115, 19.609], [4.269, 6.62, 21.9], [2.587, 5.373, 20.314], [5.855, 5.241, 20.194], [2.571, 0.444, 20.22], [4.643, 0.359, 18.063], [4.27, 4.093, 22.099], [4.27, 7.87, 23.486], [0.208, 9.09, 17.639], [7.512, 4.877, 14.92], [7.771, 2.623, 23.487], [5.782, 9.21, 18.435], [5.532, 4.048, 18.367], [4.271, 9.343, 22.1], [2.814, 7.283, 16.033], [10.468, 2.655, 17.219], [4.144, 6.619, 19.721], [9.522, 10.458, 22.387], [0.775, 9.344, 22.1], [2.521, 5.208, 22.386], [7.77, 4.095, 22.098], [6.016, 0.022, 20.246], [5.949, 7.698, 19.775], [0.683, 3.153, 19.601], [7.916, 7.73, 18.118], [2.762, 3.65, 15.738], [9.521, 1.326, 23.859], [0.77, 6.619, 21.902], [0.185, 2.379, 15.326], [1.54, 7.742, 12.551], [7.558, 10.262, 18.086], [8.689, 7.564, 15.58], [7.044, 9.0, 12.119], [9.42, 6.16, 13.993], [1.377, 3.396, 14.035], [4.319, 0.781, 14.549], [7.844, 2.29, 15.532], [4.122, 8.815, 14.912], [6.834, 0.501, 14.068], [6.26, 2.499, 19.53], [6.815, 6.655, 16.212], [9.566, 0.244, 20.265], [5.718, 3.479, 16.426], [3.39, 1.539, 16.622], [0.226, 7.784, 13.291], [5.576, 8.441, 16.624], [9.092, 2.452, 11.376], [0.824, 5.353, 14.831], [8.984, 2.09, 18.369], [8.202, 1.093, 14.578], [1.575, 8.875, 11.458]]}, "structure_after_r2SCAN": {"cell_angstrom": [10.5, 10.5, 29.0], "elements": "O O O O Si O O Si O O O Si O O Si O O Si O O O O O O O O O O Si O Si O Si O O Si O Si O O O O Si O Si O O Si O O Si Si Si O O Si O O O O O Si Si O Si Si O Si Si Si O O O O O O O O O O Hf Hf Hf Hf Hf O Hf O O Hf Hf O O O O O O O O Hf O O O Hf Hf O Hf O O Hf Hf O Hf O O Hf O O O O O O Hf O O Hf Hf Hf O O Hf Hf Hf O Hf O O O O O O O O O P O O O Tb Tb O O Tb O O Tb O O Tb O O Tb O O P O", "tags": "0100001010110000100011001011011001110111011010101010100011111110001101102121212122212111221212222211221212211112222121111221121121112222111112211111111111111111111111", "positions_angstrom": [[1.927, 1.31, 7.478], [4.92, 7.806, 9.116], [3.949, 4.829, 5.707], [0.362, 1.265, 5.357], [1.901, 1.433, 5.845], [4.692, 8.739, 5.223], [3.098, 6.156, 9.87], [2.369, 4.428, 5.837], [7.483, 4.011, 10.576], [0.579, 6.617, 7.28], [7.438, 6.494, 12.129], [6.407, 3.557, 15.006], [9.398, 4.539, 7.058], [5.057, 4.369, 7.907], [8.849, 8.543, 5.902], [2.846, 0.21, 5.33], [7.492, 0.903, 10.685], [0.757, 1.27, 8.594], [10.086, 7.746, 5.181], [2.122, 8.178, 5.702], [0.94, 10.48, 9.527], [4.939, 7.252, 11.573], [7.41, 8.107, 5.27], [7.438, 3.297, 8.283], [5.327, 2.647, 9.831], [5.612, 6.641, 6.516], [2.148, 4.077, 11.162], [10.264, 8.119, 9.653], [5.364, 5.053, 6.476], [5.765, 7.634, 13.976], [5.19, 1.364, 13.505], [6.166, 9.104, 7.341], [8.04, 3.655, 6.806], [0.792, 2.13, 12.102], [0.519, 5.223, 9.413], [8.784, 7.824, 9.053], [9.86, 1.13, 7.79], [0.242, 9.405, 10.48], [3.018, 1.642, 10.455], [0.644, 2.522, 9.611], [2.357, 2.89, 5.283], [7.745, 8.896, 9.666], [4.654, 6.595, 10.116], [6.804, 4.389, 5.995], [1.738, 2.514, 10.872], [1.598, 4.3, 7.292], [4.992, 1.014, 11.949], [5.981, 8.136, 6.033], [8.533, 1.553, 13.247], [1.528, 5.65, 5.082], [4.65, 1.315, 10.383], [9.491, 1.085, 6.202], [6.126, 3.926, 9.202], [8.904, 10.156, 5.751], [3.611, 9.394, 7.529], [0.962, 7.053, 5.763], [5.654, 2.926, 13.684], [9.48, 10.008, 11.296], [8.426, 6.328, 9.643], [1.264, 6.391, 11.702], [5.683, 5.378, 9.98], [7.837, 9.88, 10.962], [1.757, 5.494, 10.436], [8.875, 8.168, 7.476], [4.966, 9.235, 8.42], [0.256, 5.11, 7.796], [9.345, 4.847, 12.001], [6.246, 7.633, 12.451], [3.306, 9.262, 5.929], [8.145, 5.436, 11.034], [4.953, 10.487, 9.476], [8.444, 2.309, 5.982], [1.97, 6.625, 23.562], [1.107, 6.743, 18.048], [1.966, 1.376, 23.564], [8.626, 0.165, 15.404], [5.468, 9.065, 23.62], [8.883, 5.574, 19.886], [3.715, 1.415, 21.61], [2.555, 7.819, 13.302], [8.968, 5.254, 22.09], [3.718, 2.668, 23.194], [0.219, 7.917, 23.192], [1.816, 5.577, 16.359], [7.217, 7.918, 23.192], [2.296, 10.015, 16.062], [0.254, 5.22, 19.238], [3.321, 2.916, 18.271], [7.217, 1.418, 21.609], [0.218, 2.667, 23.193], [0.194, 1.3, 19.41], [1.969, 9.065, 23.624], [3.185, 8.506, 18.695], [0.22, 4.139, 21.804], [0.214, 1.416, 21.608], [1.968, 3.816, 23.622], [8.967, 6.622, 23.562], [7.215, 6.667, 21.607], [3.697, 5.631, 17.685], [1.679, 8.654, 17.368], [5.466, 6.624, 23.562], [8.968, 3.813, 23.615], [0.795, 1.563, 17.384], [1.97, 10.504, 22.095], [8.532, 9.188, 16.9], [5.468, 1.375, 23.564], [5.468, 5.254, 22.091], [6.686, 5.308, 17.752], [0.12, 4.662, 17.234], [7.065, 6.43, 19.38], [3.871, 1.452, 19.487], [7.218, 9.39, 21.804], [5.468, 10.504, 22.094], [8.969, 9.062, 23.615], [5.469, 3.816, 23.619], [7.279, 1.214, 19.347], [3.716, 6.665, 21.605], [2.091, 5.383, 20.035], [5.286, 5.292, 19.91], [1.997, 0.53, 19.87], [4.123, 0.44, 17.791], [3.718, 4.138, 21.805], [3.718, 7.916, 23.192], [-0.209, 9.331, 17.656], [7.178, 4.95, 14.778], [7.218, 2.668, 23.193], [5.26, 9.301, 18.252], [5.037, 4.106, 18.111], [3.718, 9.388, 21.805], [2.432, 7.435, 15.932], [9.914, 2.838, 16.848], [3.61, 6.672, 19.455], [8.97, 10.503, 22.092], [0.222, 9.39, 21.806], [1.968, 5.253, 22.092], [7.218, 4.14, 21.803], [5.469, 0.102, 19.976], [5.434, 7.732, 19.514], [0.18, 3.231, 19.351], [7.542, 7.787, 17.99], [2.426, 3.813, 15.469], [8.968, 1.371, 23.565], [0.217, 6.664, 21.608], [-0.299, 2.848, 14.942], [1.309, 7.753, 12.497], [7.049, 10.333, 17.859], [8.409, 7.702, 15.508], [6.965, 9.066, 12.082], [9.153, 6.273, 13.967], [1.11, 3.76, 13.74], [3.947, 0.864, 14.388], [7.56, 2.395, 15.406], [3.749, 8.939, 14.801], [6.475, 0.506, 14.165], [5.726, 2.57, 19.26], [6.484, 6.775, 16.032], [9.007, 0.298, 19.993], [5.332, 3.511, 16.2], [2.867, 1.667, 16.351], [-0.047, 7.879, 13.138], [5.148, 8.478, 16.461], [8.951, 2.374, 11.302], [0.586, 5.644, 14.702], [8.544, 2.152, 18.15], [7.873, 1.126, 14.519], [1.454, 8.908, 11.443]]}, "notes_on_the_results": {"known_limit": "Where our DFT code holds a lanthanide's 4f shell in the core, it uses pslibrary's PAW files with an added f projector. That projector was set by agreement with VASP, so a repeat in VASP isn't wholly independent. "}, "run_times": ["melt and quench of 2 cells with the learned potential PET-MAD, 64 runs (166 atoms): 2,420 to 5,360 s each on 4 vCPUs (AMD EPYC, Intel Xeon).", "r²SCAN relaxation in our DFT code, 128 runs (166 atoms): 146 to 1,028 s each on 16 vCPUs (AMD EPYC, Intel Xeon).", "HSE06 single point in our DFT code, 4 runs (166 atoms): 544 to 955 s each on 16 vCPUs (AMD EPYC, Intel Xeon)."]}